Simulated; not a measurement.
{"formula": "Pd12CuZn3", "space_group": "P4/mmm", "property": "orbital make-up of the electronic states", "method": {"name": "r²SCAN, with Löwdin's projections of the states", "program": "our DFT code", "known_error": "In our tests on 61 crystals, our DFT code and VASP agreed within 0.05 eV on a centre and 1 point on a share nine times in ten, but another choice of orbitals often changes a share by 10 to 60% of itself, and typically moves a centre by 0.1 eV, or by 0.3 for an early metal's d and 0.7 for a metal's p."}, "notes": ["Our DFT code projects the states on free atoms' orbitals, made orthogonal by Löwdin's method, and our own script averages over energy, so counts and shares are approximate.", "A shell's centre is the mean energy of the middle 80% of its filled states, over all its element's atoms, and its marks are the means around their 10% and 90% points. Its count includes its share of the bonds, so a formally empty shell has one too.", "In our tests against measurement (in arXiv:1505.05245 and arXiv:2007.11150), r²SCAN put the d states of Zn and Cd 1.6 to 3.2 eV too high.", "Energies are from the Fermi level, and states are counted down to −12 eV, or −17 for Zn 3d. A shell may have gaps between its marks, so its centre is a mean and needn't be a level. Weight in a distant band can pull a mark far out, and the centre too.", "Densities of states are of both spins, and are converged to about 5%, except beside narrow peaks and in dips. Those at the Fermi level are averaged over about 0.1 eV, so beside a steep edge they take in its tail.", "The rest of the states lies in shells that aren't named, such as most elements' outer s, or in no orbital, as between the atoms. Most metals' empty p shells aren't projected on, so their neighbours' counts and shares take in part of that weight."], "values": {"filled_shells": {"Pd 4d": {"electrons_per_atom": 9.4, "centre_eV": -2.64, "lower_mark_eV": -4.6, "upper_mark_eV": -0.8}, "Cu 3d": {"electrons_per_atom": 9.7, "centre_eV": -2.17, "lower_mark_eV": -3.8, "upper_mark_eV": -0.9}, "Zn 3d": {"electrons_per_atom": 10.0, "centre_eV": -7.0, "lower_mark_eV": -7.1, "upper_mark_eV": -6.4}}, "states_at_the_fermi_level_per_eV_per_atom": 1.0, "mean_states_per_eV_per_atom_in_ranges_from_the_fermi_level": {"−1.5 to 0 eV": 1.49, "−0.3 to 0 eV": 1.08, "0 to 0.3 eV": 0.7, "0 to 1.5 eV": 0.35}, "shares_at_the_fermi_level_percent": {"Pd 4d": 85, "Cu 3d": 1, "the rest": 14}, "states_at_the_fermi_level_per_eV_per_atom_of_its_element": {"Pd 4d": 1.13, "Cu 3d": 0.15, "Zn 3d": 0.013}}, "structure": {"cell": {"a": 3.858, "c": 15.495}, "sites": [["Pd", "1a", 0, 0, 0], ["Pd", "1b", 0, 0, 0.5], ["Pd", "2g", 0, 0, 0.248], ["Pd", "4i", 0, 0.5, 0.1233], ["Pd", "4i", 0, 0.5, 0.374], ["Cu", "1c", 0.5, 0.5, 0], ["Zn", "1d", 0.5, 0.5, 0.5], ["Zn", "2h", 0.5, 0.5, 0.2491]], "relaxed_in": "r²SCAN", "starting_structure": "a calculated one from the Alexandria database"}, "ground_state": {"method": "r²SCAN", "program": "our DFT code", "energy_above_hull_meV_per_atom": 35, "magnetic_order": "none"}, "notes_on_the_results": {"notes": ["Within 1.5 eV of the Fermi level the density of states, per eV and atom and averaged over about 0.1 eV, is highest (2.41) at −1.45 eV. Within 1.5 eV of the Fermi level it is lowest (0.17) at the upper end of that range."]}, "run_times": {"this_property": ["Our DFT code, r²SCAN single point with density of states (16 atoms, 243 k-points, 1,445-point k-mesh for the density of states): 47 s on 16 vCPUs (Intel Xeon)."]}}